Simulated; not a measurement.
{"formula": "Ba2PtZrO6", "space_group": "Fm-3m", "property": "point defect", "of": {"defect": "Tb on Pt's site"}, "method": {"name": "r²SCAN supercell at one k-point, searched from several starting structures in PBEsol, relaxed in VASP, given its energies by single points in our DFT code, corrected for its size, and set against HSE06's band edges, with the 4f electrons of Tb held in the core, as many as Tb³⁺ has", "program": "VASP 6.6.1 for the supercells' structures, with our DFT code for their energies, our DFT code for the band edges and the permittivity, and pydefect 0.10.1 for the correction", "known_error": "This sort of defect wasn't checked systematically, but donors' levels deeper than 0.1 eV were 0.4 eV from measured ones on average, and anion vacancies' 0.6 eV; any level at which the 4f shell of Tb gains or loses an electron is missing, and so is any charge that needs one; formation energies were 0.5 eV off for Schottky and Frenkel pairs, nearly all in halides, and a like calculation of neutral oxygen vacancies was 0.8 eV off. All those tests but the oxygen vacancies' had VASP's energies for the supercells, and not our DFT code's. The cells weren't relaxed again in our DFT code, which would usually change the energies only slightly."}, "notes": ["Charges from +1 to −1 were calculated, in a supercell of 60 atoms whose images lie 10.1 Å apart. There, at one mean-value k-point, away from Γ, VASP relaxed nine defect structures with PBEsol, and then, with r²SCAN, the best at each charge that the defect held. A relaxation stops, often at its first step in the second functional, once it is predicted to gain under 4 meV more in the first or 8 meV in the second, and that gain is counted. One that runs out of steps may have up to 50 meV left. The size correction (after Kumagai and Oba) uses a static permittivity of 19.7.", "The competing phases have Tb only as trivalent, so a real phase with another valence could raise the defect's least cost.", "The 4f electrons of Tb are held in the core, so any band edge, level or trapping that they would bring is left out.", "Only the nearest neighbours are listed, so longer bonds may be left out. In such a compound of Pt, HSE06's gap may be too wide as well as too narrow, and the levels' depths err with it. The edges' error also passes into the formation energies of charged states, and of those with a shallow or localised carrier.", "The remaining notes are on the crystal's structure and ground state.", "In our tests on compounds of Rh, Ir, Pd, Pt or Au with oxygen or a halogen, the gap in r²SCAN was typically 30 to 50% narrower than HSE06's, which may itself be too wide.", "With spin–orbit coupling a gap in r²SCAN is usually too narrow, so it needn't be nearer the real one than the gap without."], "caution": "Some of these results are doubtful; see the notes after them.", "structure": {"cell": {"a": 8.211}, "sites": [["Ba", "8c", 0.25, 0.25, 0.25], ["Pt", "4a", 0, 0, 0], ["Zr", "4b", 0.5, 0.5, 0.5], ["O", "24e", 0.2464, 0, 0]], "relaxed_in": "r²SCAN", "starting_structure": "a calculated one from the Alexandria database"}, "values": {"host_band_gap_eV": 3.31, "stable_charges": [-1], "further_charges_may_be_stable": true, "transition_levels": [], "formation_energy_with_fermi_level_at_valence_band_top_eV": {"-1": 2.14}, "formation_energy_with_fermi_level_in_mid_gap_eV": 0.49, "growth_for_these_energies": {"favours_the_defect": "most", "chemical_potentials_from_elements_at_0_K_eV": {"Tb": -8.24, "Pt": -0.96}, "in_equilibrium_with": ["solid BaZrO₃ from the Materials Project", "solid Ba₂TbPtO₆ (structure by analogy)"]}}, "ground_state": {"method": "r²SCAN", "program": "our DFT code", "energy_above_hull_meV_per_atom": 0, "magnetic_order": "none"}, "notes_on_the_results": {"notes": ["Aligned by the mean electrostatic potential, HSE06's valence-band top lies 0.90 eV below r²SCAN's, and its conduction-band bottom 0.47 eV above r²SCAN's, whose gap is 1.95 eV with the supercell's settings. These values leave out spin–orbit coupling, which narrows the ground state's gap by 0.12 eV. Unless it is said below, a deep level stays put while those edges move, so its depth changes by that edge's shift.", "The formation energies and levels are from single points in our DFT code with r²SCAN, at the same k-point, on the structures that VASP relaxed: the perfect cell's and the defect's at charges of +1 and −1, and also as the trapped hole distorts it. The elements' energies are our DFT code's too, as the chemical potentials are. The structures, the spins, the orbitals that decide which states count and the relaxation that follows a capture are VASP's. So are r²SCAN's own gap and band edges above, and the energy by which the perfect crystal traps a carrier, which therefore compares only roughly with the energies here. Our DFT code holds the 4f electrons of Tb in the core too, with an f projector that was set by agreement with VASP.", "It isn't known whether the defect can turn positive.", "At a charge of −1, it has 6 O at 2.18 Å, where Pt had 6 O at 2.02 Å. At a charge of 0 the defect has the localised hole. 44% of its orbital is on one Pt, with 33% in all on four O nearby. The Pt's 6 bonds to O, of 1.99 to 2.02 Å, shorten by between 0.00 and 0.05 Å.", "The following capture's numbers are only for information, and aren't settled, since the energy of one of its two charges isn't. At a charge of 0 the defect can capture an electron from the conduction-band bottom, which frees 2.92 eV. The atoms then move, by 1.1 amu^½ Å in mass-weighted distance, and give 0.44 eV to phonons, so the emission peaks at 2.48 eV. Of that relaxation, 0.19 eV is the correction for the cell's size, mostly for the ions' polarisation beyond it. The motion and its forces are only those within the cell. By the forces that set off that motion, the phonons' mean energy is 81 meV, and so the Huang–Rhys factor is 5.5. That makes the band 0.45 eV wide at half its height in the cold, and 0.47 eV at 300 K. The two states' parabolas cross 3.5 eV up, which is the classical barrier to capture without light. Any error in HSE06's gap passes into these energies.", "A hole traps itself beside it by 0.38 eV, and in the perfect crystal by perhaps 0.27 eV, both by VASP, so the defect hardly binds it, and the energy and levels at a charge of 0 aren't counted.", "These numbers aren't settled, and are only for information. With the Fermi level at the valence-band top, the formation energy came out at 3.20 eV at a charge of +1 and 1.75 eV at 0. A localised carrier's energy is from an orbital of the distorted cell without it, and moves with its band edge from r²SCAN to HSE06. Counted from the valence-band top, the runs put the level (0/−1) at 0.39 eV.", "O₂ is taken as no richer than at 1000 K and 1 bar, and all else is at 0 K. With the Fermi level less than 1.17 eV below the conduction-band bottom its energy is below zero, so it would form until it had pushed the Fermi level back."]}, "run_times": {"this_property": ["Our DFT code, HSE06 single point (10 atoms, 4×4×4 k-mesh): 10 s on 16 vCPUs (AMD EPYC).", "Our DFT code, r²SCAN single point with band energies (10 atoms, 5×5×5 k-mesh, bands at 4 k-points): 10 s on 4 vCPUs (Intel Xeon).", "Our DFT code, r²SCAN DFPT Γ-point phonons, permittivity and Born charges with their ground state (10 atoms, 5×5×5 k-mesh, further k-points of its own for the field's response): 25 s on 16 vCPUs (AMD EPYC).", "pydefect, finite-size charge corrections, 13 runs: 2 to 3 s each on 4 vCPUs (AMD EPYC), summing to 32 s.", "Our DFT code, r²SCAN single point, 3 runs (60 atoms, 1 k-point, charged cell): 20 to 21 s each on 16 vCPUs (Intel Xeon), summing to 61 s.", "Our DFT code, r²SCAN single point (60 atoms, 1 k-point): 2.5 min on 4 vCPUs (Intel Xeon).", "Our DFT code, r²SCAN single point with band energies (10 atoms, 5×5×5 k-mesh, bands at 16 k-points): 15 s on 4 vCPUs (Intel Xeon).", "Its runs, timed or not, include those on the perfect crystal, and any on an element, but not those behind its hull of competing phases."]}}